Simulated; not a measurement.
{"material": "amorphous ZrO₂", "defect": "Ir in place of Zr", "method": "These results are calculated by density functional theory, in the hybrid HSE06 unless a key names another functional. The film is modelled by 6 periodic cells, with no surface, which were chosen from 12 for a low energy and a wide gap. First the learned potential PET-MAD-S 1.6 quenched them from the melt at about 70 K/ps, with springs to keep hot anions from pairing. r²SCAN then aged each by keeping whichever of over 100 local disturbances lowered it, and r²SCAN+rVV10 relaxed it to zero stress. Plain r²SCAN then relaxed its atoms once more. Each site is a random Zr atom of a cell. The film only relaxes about the defect, and isn't melted or annealed with it, so an impurity that was there during growth may be bonded otherwise. Our plane-wave PAW DFT code relaxed each charge at fixed volume and spin, first in r²SCAN (500 eV) from distorted starts and from the neighbouring charges' structures, and then in HSE06 (450 eV) from the best of those, at Γ. Spin–orbit coupling and zero-point motion are left out. Charged cells have Kumagai and Oba's correction, and vertical levels that of Gake et al., both in our own code, with the film's dielectric constants from perturbation theory in r²SCAN, at Γ in one to three of its cells.", "known_error": "In our tests, mostly on vacancies, H and main-group guests in oxides and nitrides, a site's thermodynamic level in HSE06 moved by 0.05 eV in VASP at the same structures (root mean square), by 0.2 in a cell four times as large, and by 0.2 with 60% more starts, which moved a mean of six sites by 0.1. Most hardly moved, and a few by 1 eV or more. Those starts moved HSE06's vertical levels by 0.4 eV, and formation energies in both HSE06 and r²SCAN by 0.2, apart from two sites in Si₃N₄. Where we compared them, HSE06's gaps of such cells lay from about 1.5 eV under measured ones (SiO₂ and AlN) to about 1 over (Nb₂O₅), so whether a level near an edge is in a real film's gap isn't settled.", "check_against_measurements": "In HSE06, eleven vertical levels in amorphous oxides were 0.9 eV from measured absorption, photoemission and detrapping energies (root mean square), which misses our bar of 0.6, though an absorption also has the attraction that these leave out. The error in a change was 1.2 eV, against 2.1 for predicting none. HSE06's thermodynamic levels in two silicate glasses failed against redox potentials in melts: under 80% of pairs were in order, and changes were worse than predicting none. A melt compensates each charge and these cells don't, and the errors follow the defect's charge, by about 1 eV for each unit.", "definitions": "A level is the Fermi level at which two relaxed charges are equal in energy, whatever barrier lies between them. A vertical level keeps the atoms of its first charge, and has no attraction between electron and hole. Each method's edges are its own highest filled and lowest empty levels of the same cell with nothing added. They can be tail states, and they and the film's own traps can lie on the miscoordinated atoms that a fast quench leaves. U is the level at which a charge gains an electron less that at which it loses one. It is given only at sites where every carrier is on or beside the defect, and the spin on the Ir changes in both steps with no bond between anions made or broken, so its mean needn't be the difference of the mean levels. A carrier counts as spread if under about half of it lies in a sphere of 15 atoms' volume. So small a cell can't hold a shallow, hydrogen-like state. A state with no unpaired electron is spin-restricted. Each method has its own state of each charge, which is the lowest that it found, except that one with a spread carrier has to be 0.7 eV lower to count, and one with a carrier trapped elsewhere 0.5 eV. Charges that weren't tried can be lower, as the film itself can trap further carriers. A bond is any contact within 0.45 Å of the covalent radii's sum that no third atom bridges at over 80°. Formation energies have the Fermi level at the method's own valence edge, and exchange atoms with fcc Ir and ω-Zr. They leave out what the glass itself gained, where undoing the defect shows a gain. If the Ir held all the change, its formal valence would be the charge plus 4. An atom's spin or share is that in its Voronoi cell.", "charges_tried": ["+1", "0", "−1", "−2", "−3"], "site": "5 of 6", "place_angstrom": [6.42, 3.89, 6.37], "bonds_of_the_Zr_that_was_there_in_r2scan": "O at 2.05, O at 2.09, O at 2.13, O at 2.15, O at 2.20, O at 2.24, O at 2.32 Å", "the_host_cells_atoms_by_number_of_bonds_in_r2scan": {"O": {"2": 2, "3": 42, "4": 27, "5": 1}, "Zr": {"5": 1, "6": 13, "7": 16, "8": 6}}, "structure_before_relaxing_made_from_the_r2scan_host": {"lattice_angstrom": [[11.204, 0.225, 0.148], [0.222, 10.818, -0.21], [0.147, -0.21, 11.094]], "positions_angstrom": {"O1": [10.89, 10.2, 6.5], "O2": [0.36, 4.47, 8.98], "O3": [2.7, 1.7, 4.26], "O4": [1.97, 10.28, 7.81], "O5": [10.08, 2.82, 10.54], "O6": [5.48, 2.83, 4.78], "O7": [5.04, 0.45, 3.21], "O8": [6.17, 8.89, 4.09], "O9": [1.92, 9.09, 10.5], "O10": [4.14, 3.15, 9.76], "O11": [0.84, 1.11, 2.37], "O12": [7.77, 1.85, 2.73], "O13": [2.63, 1.55, 0.39], "O14": [1.19, 3.8, 0.32], "O15": [4.67, 7.08, 9.78], "O16": [3.24, 2.9, 6.46], "O17": [1.28, 7.68, 4.29], "O18": [2.52, 5.21, 7.84], "O19": [7.47, 0.06, 6.06], "O20": [2.7, 5.44, 1.47], "O21": [10.28, 1.81, 4.56], "O22": [6.87, 7.38, 0.7], "O23": [0.3, 4.13, 6.04], "O24": [10.19, 2.56, 7.76], "O25": [10.8, 9.93, 1.43], "O26": [4.38, 7.54, 1.71], "O27": [7.12, 6.85, 3.22], "O28": [11.03, 7.25, 10.78], "O29": [4.79, 0.23, 5.97], "O30": [9.69, 4.94, 4.52], "O31": [9.7, 10.87, 9.05], "O32": [9.7, 5.46, 0.85], "O33": [10.07, 2.91, 2.05], "O34": [9.14, 7.84, 1.9], "O35": [2.51, 10.11, 5.38], "O36": [2.15, 5.13, 4.26], "O37": [9.0, 8.88, 10.55], "O38": [9.23, 0.97, 0.76], "O39": [6.36, 2.26, 7.9], "O40": [8.51, 8.19, 6.68], "O41": [6.8, 10.05, 9.03], "O42": [8.43, 10.26, 3.4], "O43": [9.81, 7.74, 4.38], "O44": [4.18, 0.34, 8.48], "O45": [7.2, 5.64, 5.64], "O46": [0.42, 6.78, 6.59], "O47": [3.89, 7.79, 4.62], "O48": [4.35, 9.53, 10.66], "O49": [1.83, 1.82, 8.64], "O50": [10.95, 10.18, 3.94], "O51": [1.6, 7.66, 1.62], "O52": [2.91, 10.03, 2.82], "O53": [8.48, 4.42, 7.31], "O54": [7.82, 2.66, 5.45], "O55": [4.72, 5.53, 3.45], "O56": [4.66, 5.13, 5.95], "O57": [5.74, 7.42, 6.9], "O58": [7.32, 7.23, 9.29], "O59": [0.99, 1.46, 6.32], "O60": [2.79, 7.69, 7.61], "O61": [0.53, 0.34, 10.2], "O62": [7.14, 1.96, 10.75], "O63": [0.31, 8.46, 8.47], "O64": [6.81, 9.99, 0.74], "O65": [9.6, 6.25, 8.82], "O66": [7.54, 4.67, 2.09], "O67": [2.15, 6.25, 10.26], "O68": [5.98, 4.94, 8.21], "O69": [3.77, 3.03, 2.38], "O70": [11.19, 6.23, 2.79], "O71": [7.97, 4.44, 10.28], "O72": [5.27, 4.54, 0.44], "Zr73": [3.07, 7.94, 0.08], "Zr74": [6.74, 1.24, 4.27], "Zr75": [5.82, 5.89, 1.76], "Zr76": [6.13, 8.51, 10.31], "Zr77": [9.62, 4.12, 9.04], "Zr78": [8.42, 3.24, 0.89], "Zr79": [3.2, 1.03, 2.34], "Zr80": [0.26, 2.06, 0.53], "Zr81": [7.96, 0.06, 10.62], "Zr82": [11.11, 0.8, 8.26], "Zr83": [11.08, 8.49, 2.81], "Zr84": [0.84, 6.49, 8.65], "Zr85": [8.92, 6.85, 10.73], "Zr86": [10.99, 9.47, 10.43], "Zr87": [6.07, 3.49, 9.68], "Zr88": [9.68, 0.8, 2.75], "Zr89": [4.27, 6.28, 7.85], "Zr90": [3.67, 3.69, 4.51], "Zr91": [6.09, 0.3, 7.6], "Zr92": [0.67, 5.75, 0.69], "Zr93": [7.34, 8.83, 2.36], "Zr94": [0.93, 0.61, 4.47], "Zr95": [1.55, 3.49, 7.53], "Zr96": [9.26, 9.5, 5.44], "Zr97": [7.84, 6.55, 7.5], "Zr98": [3.29, 3.73, 0.51], "Zr99": [2.96, 0.88, 6.88], "Zr100": [2.69, -0.08, 9.9], "Zr101": [9.7, 3.31, 5.79], "Zr102": [1.42, 8.63, 6.53], "Zr103": [9.01, 5.92, 2.86], "Zr104": [5.75, 6.85, 4.9], "Zr105": [2.85, 6.77, 3.14], "Zr106": [4.32, 9.78, 4.24], "Zr107": [0.25, 5.83, 4.84], "Ir108": [6.42, 3.89, 6.37]}}, "gap_in_hse06_ev": 5.26, "gap_in_r2scan_ev": 4.09, "levels": [{"charges": "+1/0", "above_valence_edge_in_hse06_ev": 1.7, "below_conduction_edge_in_hse06_ev": 3.56, "above_valence_edge_in_r2scan_ev": 1.12}, {"charges": "0/−1", "above_valence_edge_in_hse06_ev": 2.59, "below_conduction_edge_in_hse06_ev": 2.67, "above_valence_edge_in_r2scan_ev": 1.93}, {"charges": "−1/−2", "above_valence_edge_in_hse06_ev": 3.61, "below_conduction_edge_in_hse06_ev": 1.65, "above_valence_edge_in_r2scan_ev": 2.74}, {"charges": "−2/−3", "above_valence_edge_in_hse06_ev": 3.51, "below_conduction_edge_in_hse06_ev": 1.75, "above_valence_edge_in_r2scan_ev": 2.65}, {"charges": "−1/−3", "above_valence_edge_in_hse06_ev": 3.56, "below_conduction_edge_in_hse06_ev": 1.7, "above_valence_edge_in_r2scan_ev": 2.69}], "vertical_levels": [{"from_charge": "+1", "to_charge": "0", "above_valence_edge_in_hse06_ev": 2.61, "below_conduction_edge_in_hse06_ev": 2.65}, {"from_charge": "0", "to_charge": "+1", "above_valence_edge_in_hse06_ev": 0.81, "below_conduction_edge_in_hse06_ev": 4.45}, {"from_charge": "0", "to_charge": "−1", "above_valence_edge_in_hse06_ev": 3.58, "below_conduction_edge_in_hse06_ev": 1.68}, {"from_charge": "−1", "to_charge": "0", "above_valence_edge_in_hse06_ev": 1.6, "below_conduction_edge_in_hse06_ev": 3.66}, {"from_charge": "−2", "to_charge": "−1", "above_valence_edge_in_hse06_ev": 1.82, "below_conduction_edge_in_hse06_ev": 3.44}, {"from_charge": "−2", "to_charge": "−3", "above_valence_edge_in_hse06_ev": 4.59, "below_conduction_edge_in_hse06_ev": 0.67}, {"from_charge": "−3", "to_charge": "−2", "above_valence_edge_in_hse06_ev": 2.53, "below_conduction_edge_in_hse06_ev": 2.73}], "u_by_charge_in_hse06_ev": {"0": 0.89, "−1": 1.03, "−2": -0.1}, "states_in_hse06": [{"charge": "+1", "unpaired_electrons": 2, "carriers": "on or beside the defect", "lowest_of_the_charges_tried_at_fermi_levels": "below 1.70 eV", "formation_energy_in_r2scan_ev": 9.04, "correction_included_in_hse06_ev": 0.1, "bonds_of_the_added_Ir": "O at 1.88, O at 1.91, O at 1.95, O at 2.00, O at 2.01, O at 2.09 Å", "atoms_with_most_spin": [{"atom": "Ir108", "spin": 1.19}, {"atom": "O54", "spin": 0.21, "from_the_added_atom_angstrom": 1.9, "bonds": "Ir at 1.88, Zr at 2.08, Zr at 2.25 Å"}, {"atom": "O68", "spin": 0.2, "from_the_added_atom_angstrom": 1.9, "bonds": "Ir at 1.95, Zr at 2.15, Zr at 2.39, Zr at 2.64 Å"}, {"atom": "O45", "spin": 0.16, "from_the_added_atom_angstrom": 1.9, "bonds": "Ir at 1.91, Zr at 2.11, Zr at 2.32 Å"}], "other_minima": [{"uncorrected_energy_over_this_in_hse06_ev": 0.03, "unpaired_electrons": 0}, {"uncorrected_energy_over_this_in_hse06_ev": 0.23, "unpaired_electrons": 0}], "unpaired_electrons_tried_in_either_method": [0, 2, 4], "starts": {"HSE06": 3, "r²SCAN": 11}, "largest_force_ev_per_angstrom": 0.03, "relaxed_positions_of_atoms_that_moved_over_0.15_angstrom": {"O6": [5.57, 2.92, 5.17], "O12": [7.73, 1.86, 2.91], "O18": [2.37, 5.35, 7.87], "O38": [8.97, 0.95, 0.86], "O45": [7.06, 5.38, 5.6], "O54": [7.95, 2.65, 5.54], "O56": [4.34, 5.42, 5.86], "O57": [5.87, 7.33, 6.85], "O60": [3.04, 7.87, 7.35], "O67": [2.02, 6.31, 10.2], "O68": [5.95, 4.74, 7.99], "Zr84": [0.61, 6.45, 8.65], "Zr89": [4.17, 6.31, 7.73], "Zr90": [3.72, 3.82, 4.63], "Zr101": [9.91, 3.3, 5.78], "Ir108": [6.79, 3.74, 6.54]}}, {"charge": "0", "unpaired_electrons": 1, "carriers": "on or beside the defect", "lowest_of_the_charges_tried_at_fermi_levels": "above 1.70 eV and below 2.59 eV", "formation_energy_in_r2scan_ev": 10.16, "bonds_of_the_added_Ir": "O at 1.90, O at 1.91, O at 2.01, O at 2.09, O at 2.10, O at 2.13 Å", "atoms_with_most_spin": [{"atom": "Ir108", "spin": 0.64}, {"atom": "O45", "spin": 0.14, "from_the_added_atom_angstrom": 1.9, "bonds": "Ir at 1.91, Zr at 2.09, Zr at 2.30 Å"}, {"atom": "O54", "spin": 0.14, "from_the_added_atom_angstrom": 1.9, "bonds": "Ir at 1.90, Zr at 2.06, Zr at 2.18 Å"}], "unpaired_electrons_tried_in_either_method": [1, 3, 5], "starts": {"HSE06": 1, "r²SCAN": 13}, "largest_force_ev_per_angstrom": 0.012, "relaxed_positions_of_atoms_that_moved_over_0.15_angstrom": {"O6": [5.54, 2.88, 5.07], "O18": [2.39, 5.33, 7.88], "O38": [9.06, 0.94, 0.82], "O39": [6.51, 2.2, 7.9], "O45": [7.07, 5.4, 5.59], "O47": [3.92, 7.81, 4.47], "O56": [4.34, 5.43, 5.86], "O60": [3.02, 7.85, 7.38], "O68": [5.94, 4.85, 8.05], "Zr84": [0.63, 6.46, 8.65], "Zr90": [3.76, 3.8, 4.63], "Zr101": [9.87, 3.3, 5.77], "Ir108": [6.84, 3.74, 6.51]}}, {"charge": "−1", "unpaired_electrons": 0, "carriers": "on or beside the defect", "lowest_of_the_charges_tried_at_fermi_levels": "above 2.59 eV and below 3.56 eV", "formation_energy_in_r2scan_ev": 12.09, "correction_included_in_hse06_ev": 0.06, "bonds_of_the_added_Ir": "O at 1.99, O at 2.02, O at 2.02, O at 2.14, O at 2.14, O at 2.17 Å", "other_minima": [{"uncorrected_energy_over_this_in_hse06_ev": 0.88, "unpaired_electrons": 0}, {"uncorrected_energy_over_this_in_hse06_ev": 0.91, "unpaired_electrons": 2}], "unpaired_electrons_tried_in_either_method": [0, 2, 4], "starts": {"HSE06": 3, "r²SCAN": 18}, "largest_force_ev_per_angstrom": 0.026, "relaxed_positions_of_atoms_that_moved_over_0.15_angstrom": {"O6": [5.51, 2.86, 5.06], "O18": [2.38, 5.31, 7.86], "O39": [6.51, 2.1, 7.96], "O45": [7.09, 5.45, 5.6], "O47": [3.92, 7.81, 4.46], "O56": [4.33, 5.43, 5.86], "O60": [2.98, 7.84, 7.4], "Zr84": [0.64, 6.45, 8.65], "Zr90": [3.77, 3.79, 4.64], "Zr97": [7.69, 6.51, 7.45], "Ir108": [6.81, 3.71, 6.58]}}, {"charge": "−2", "unpaired_electrons": 1, "carriers": "on or beside the defect", "formation_energy_in_r2scan_ev": 14.82, "correction_included_in_hse06_ev": 0.18, "bonds_of_the_added_Ir": "O at 1.99, O at 2.00, O at 2.05, O at 2.07 Å", "atoms_with_most_spin": [{"atom": "Ir108", "spin": 0.79}], "other_minima": [{"uncorrected_energy_over_this_in_hse06_ev": 0.22, "unpaired_electrons": 1}], "unpaired_electrons_tried_in_either_method": [1, 3], "starts": {"HSE06": 2, "r²SCAN": 16}, "largest_force_ev_per_angstrom": 0.031, "relaxed_positions_of_atoms_that_moved_over_0.15_angstrom": {"O3": [2.45, 1.82, 4.24], "O6": [5.52, 2.97, 4.43], "O7": [4.73, 0.76, 3.23], "O8": [6.34, 9.74, 3.73], "O10": [4.23, 2.99, 9.86], "O12": [7.79, 1.45, 3.01], "O21": [10.15, 1.74, 4.69], "O27": [6.78, 7.23, 3.2], "O32": [9.82, 5.34, 0.42], "O33": [9.95, 2.83, 2.0], "O34": [9.08, 7.68, 1.96], "O38": [9.26, 0.69, 0.72], "O39": [6.9, 1.7, 8.75], "O40": [8.71, 8.33, 6.83], "O41": [6.88, 9.88, 8.93], "O42": [8.86, 9.86, 3.35], "O43": [9.93, 7.67, 4.54], "O45": [7.69, 6.25, 5.27], "O47": [4.22, 7.86, 4.4], "O48": [4.34, 9.46, 10.51], "O50": [11.14, 10.12, 3.99], "O53": [8.75, 4.69, 7.27], "O54": [7.56, 2.67, 5.79], "O56": [4.43, 5.15, 5.93], "O57": [5.87, 7.17, 6.9], "O60": [3.08, 7.75, 7.33], "O62": [7.22, 2.15, 11.23], "O64": [6.76, 10.12, 0.57], "O66": [7.62, 5.0, 2.16], "O68": [5.89, 4.61, 8.08], "O69": [3.58, 3.07, 2.35], "Zr74": [6.51, 1.14, 4.39], "Zr75": [5.77, 6.02, 1.71], "Zr78": [8.48, 3.61, 0.9], "Zr79": [2.93, 1.08, 2.35], "Zr81": [7.9, 0.29, 10.51], "Zr84": [0.64, 6.47, 8.69], "Zr93": [7.4, 9.01, 2.19], "Zr94": [0.8, 0.66, 4.62], "Zr97": [7.95, 6.63, 7.4], "Zr101": [9.5, 3.34, 5.87], "Zr103": [8.72, 6.24, 3.48], "Zr104": [5.72, 6.52, 4.98], "Ir108": [5.99, 3.83, 6.17]}}, {"charge": "−3", "unpaired_electrons": 0, "carriers": "on or beside the defect", "lowest_of_the_charges_tried_at_fermi_levels": "above 3.56 eV", "formation_energy_in_r2scan_ev": 17.47, "correction_included_in_hse06_ev": 0.51, "bonds_of_the_added_Ir": "O at 2.02, O at 2.07, O at 2.07, O at 2.18 Å", "unpaired_electrons_tried_in_either_method": [0, 2, 4], "starts": {"HSE06": 2, "r²SCAN": 12}, "largest_force_ev_per_angstrom": 0.014, "relaxed_positions_of_atoms_that_moved_over_0.15_angstrom": {"O3": [2.51, 1.84, 4.24], "O6": [5.58, 2.98, 4.27], "O7": [4.76, 0.74, 3.2], "O8": [6.35, 9.73, 3.76], "O12": [7.81, 1.38, 3.0], "O21": [10.18, 1.75, 4.67], "O27": [6.78, 7.21, 3.21], "O29": [4.85, 0.37, 5.94], "O32": [9.82, 5.35, 0.44], "O33": [9.93, 2.83, 2.0], "O34": [9.08, 7.67, 1.98], "O38": [9.29, 0.69, 0.73], "O39": [6.84, 1.78, 8.66], "O40": [8.68, 8.29, 6.87], "O42": [8.9, 9.82, 3.38], "O43": [9.95, 7.65, 4.57], "O45": [7.73, 6.31, 5.29], "O47": [4.21, 7.87, 4.39], "O50": [11.18, 10.13, 4.0], "O53": [8.74, 4.67, 7.26], "O54": [7.54, 2.65, 5.75], "O56": [4.32, 5.24, 5.95], "O57": [5.85, 7.22, 6.9], "O60": [3.07, 7.77, 7.36], "O62": [7.23, 2.15, 11.18], "O64": [6.77, 10.12, 0.6], "O66": [7.62, 4.99, 2.16], "O68": [5.97, 4.74, 8.03], "O69": [3.61, 3.09, 2.31], "Zr74": [6.52, 1.16, 4.4], "Zr75": [5.77, 6.02, 1.72], "Zr78": [8.47, 3.62, 0.88], "Zr79": [2.99, 1.13, 2.35], "Zr81": [7.92, 0.28, 10.55], "Zr84": [0.64, 6.46, 8.69], "Zr93": [7.41, 9.0, 2.22], "Zr101": [9.44, 3.31, 5.86], "Zr103": [8.72, 6.23, 3.49], "Zr104": [5.73, 6.49, 5.0], "Ir108": [5.94, 3.95, 6.0]}}]}